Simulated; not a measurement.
{"formula": "Fe3Si", "space_group": "Fm-3m", "property": "relaxed structure and ground state", "method": {"name": "MS2", "program": "VASP 6.6.1", "in_general": "The crystal is relaxed with density functional theory in VASP, a plane-wave PAW code, using MS2, a meta-GGA functional, with spin. DFT starts from a learned potential's guess (PET-MAD or PET-OMat) where that lies near the starting structure, and from the starting structure too where the guess goes far. A few collinear magnetic orders are tried wherever a moment survives, and the relaxation keeps the starting symmetry unless such an order lowers it. All this is at 0 K, for perfectly ordered crystals, without zero-point energy, spin–orbit coupling, a Hubbard U or long-range dispersion forces. VASP gives the energies, forces and stresses, and our own optimiser moves the atoms and the cell, with the stress corrected for the finite cutoff. In our tests, runs on one structure settled in states up to 0.17 eV per atom apart, and volumes were up to 8% too small.", "caveats": ["In our tests on magnetic metals, MS2's runs in VASP on one structure settled in states up to 0.17 eV per atom apart."]}, "structure": {"cell": {"a": 5.547}, "sites": [["Fe", "4a", 0, 0, 0], ["Fe", "8c", 0.25, 0.25, 0.25], ["Si", "4b", 0.5, 0.5, 0.5]], "relaxed_in": "MS2", "starting_structure": "a measured one from the Crystallography Open Database", "before_relaxation": {"space_group": "Fm-3m", "cell": {"a": 5.662}, "sites": [["Fe", "4a", 0, 0, 0], ["Fe", "8c", 0.25, 0.25, 0.25], ["Si", "4b", 0.5, 0.5, 0.5]]}}, "values": {"volume_Å3_per_atom": 10.67, "density_g_per_cm3": 7.61, "formation_energy_eV_per_atom": -0.258, "band_gap_eV": 0.0, "magnetic_order": "antiferromagnetic", "net_spin_moment_μB_per_formula_unit": 0.0, "largest_atomic_spin_moment_μB": 2.44}, "measured": ["Measured at an unlisted temperature: a = 5.662 Å (Buschow et al., Journal of Magnetism and Magnetic Materials, 1983; COD 9015475). The relaxed volume is 6.0% smaller."], "notes_on_the_results": {"notes": ["Relaxed Fe₃Si: space group Fm-3m, 4 atoms in the primitive cell, 10.67 Å³ per atom, 7.61 g/cm³", "Neighbours: Fe1 has 8 Fe at 2.40 Å and 6 Si at 2.77 Å. Fe2 has 4 Si at 2.40 Å and 10 Fe (4 at 2.40 and 6 at 2.77 Å). Si has 14 Fe (8 at 2.40 and 6 at 2.77 Å). The shortest Si–Si distance is 3.92 Å.", "Formation energy: −0.258 eV per atom, from ferromagnetic bcc Fe (space group Im-3m) and Si (space group Fd-3m).", "Magnetism: undecided, since the lowest states are too close to rank with confidence. One has a net moment of 4.0 μB per formula unit, and the results here are for another, which is antiferromagnetic, with no net moment. Spins are opposed in 1/4 of the Fe1–Fe2 pairs at 2.40 Å and in half of the Fe2–Fe2 pairs at 2.77 Å. The moments within atomic spheres, whose radii are about 0.4 of each atom's shortest bond and so grow with it, are Fe1 ±2.44, Fe2 ±1.21 μB.", "This is the lowest state found from 14 collinear starts. On the structure relaxed from parallel spins, rougher runs with fewer k-points give the states these energies in meV per Fe, by the share of pairs that are opposed: parallel, 0; this order (1/4 of Fe1–Fe2 at 2.39 Å and half of Fe2–Fe2 at 2.76 Å), +2.9; 1/4 of Fe1–Fe2 at 2.39 Å and 1/3 of Fe2–Fe2 at 2.76 Å, +35; all of Fe1–Fe2 at 2.39 Å and none of Fe2–Fe2 at 2.76 Å (0.7 to 1.0 μB on Fe), +164. With each relaxed and with the full k-points, this state lies 1.1 meV per Fe below parallel spins. The list leaves out further states, from +69 up.", "This order strains the crystal by up to 0.5% and shifts atoms by up to 0.02 Å, which is averaged out in the structure above.", "Band gap (MS2): none, so it is a metal. The density of states at the Fermi level, averaged over about 0.1 eV, is 0.59 per eV per atom."]}, "run_times": {"this_calculation": ["VASP, MS2 single point, 15 runs (light settings): from 68 s to 37 min (both of those: 4 atoms, 8×8×8 k-mesh, spin-polarised) on 4 vCPUs, summing to 2.4 h.", "VASP, MS2 single point, 2 runs (spin-polarised): 16 min (16 atoms, 128 k-points, light settings) and 16 min (8 atoms, 1,372 k-points) on 16 vCPUs (AMD EPYC).", "The learned potential PET-OMat, finite-difference Hessian to precondition DFT's relaxation, 6 runs: from 7 s (8 atoms) to 11 s (4 atoms) on 4 vCPUs (AMD EPYC), summing to 52 s.", "VASP, MS2 relaxation (4 atoms, 432 k-points, spin-polarised, 3 steps): 7.7 min on 4 vCPUs (AMD EPYC).", "VASP, MS2 relaxation, 5 runs (spin-polarised): from 6.8 min (4 atoms, 432 k-points, 5 steps) to 53 min (8 atoms, 256 k-points, 4 steps) on 16 vCPUs (AMD EPYC), summing to 1.9 h.", "VASP, MS2 single point with band energies (8 atoms, 1,372 k-points, bands at 150 k-points, spin-polarised): 41 min on 16 vCPUs (AMD EPYC).", "Together these used 59 vCPU-hours."]}}